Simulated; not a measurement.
{"series": "on bare Nb(110): WL₆ dissociates at its bond to L", "what_changes": "the ligand L", "about": "These values are gathered from the members' own records, and the series may have further members that aren't given here. A pair of members is compared in the methods that have both. The methods disagree on it if two put it in opposite orders, each by more than any stated margin, and it's otherwise too close to tell if one is within that margin. Signs are counted likewise. A percentage is null where the mean size is within the margin. Agreement between methods doesn't show that they're right.", "quantities": [{"quantity": "the reaction energy, in eV", "methods_and_checks": ["Plane-wave PAW DFT on slabs in the DFT code, with no zero-point terms. A learned potential proposed the structures, r²SCAN+rVV10 converged them, and any other method is a single point on those. This sort of step missed our check against measurements. Against 10 barriers from the gas to the dissociation of H₂, CH₄ and NH₃ on elemental metals, derived from experiments, r²SCAN+rVV10 was off by 0.34 eV on average (55% of their mean size), and too low in 9. Of 24 differences over 0.3 eV between those cases, r²SCAN+rVV10 had the right sign in 24, and was off by 0.26 eV (35%) on average. Most of the references are for a rigid face, where ours relaxes. That of H₂ on Ru is on the way in from the gas, where ours is a later saddle. No precursor was checked. RPBE has no dispersion term, so can put a state that dispersion binds, as it does a large adsorbed molecule, far too high. The methods' agreement is therefore also counted without it."], "members": [{"member": "CO", "note": "Its own record lists a doubt.", "r²SCAN+rVV10": -8.49, "rev-vdW-DF2": -7.24, "RPBE": -4.29}, {"member": "F", "note": "Its own record lists a doubt.", "r²SCAN+rVV10": -4.97, "rev-vdW-DF2": -4.03, "RPBE": -2.33}], "agreement": {"margin": 0.03, "all methods but RPBE": {"on_each_member's_sign": {"agree": 2, "disagree": 0}, "on_each_pair's_order": {"agree": 1, "disagree": 0}}, "all methods": {"on_each_member's_sign": {"agree": 2, "disagree": 0}, "on_each_pair's_order": {"agree": 1, "disagree": 0}}, "rev-vdW-DF2 against r²SCAN+rVV10": {"on_each_member's_sign": {"agree": 2, "disagree": 0}, "on_each_pair's_order": {"agree": 1, "disagree": 0}, "mean_difference": 1.09, "mean_absolute_difference_as_percent_of_the_mean_size": 16.3, "mean_absolute_difference_in_changes_between_members_as_percent_of_their_mean_size": 8.8}, "RPBE against r²SCAN+rVV10": {"on_each_member's_sign": {"agree": 2, "disagree": 0}, "on_each_pair's_order": {"agree": 1, "disagree": 0}, "mean_difference": 3.42, "mean_absolute_difference_as_percent_of_the_mean_size": 50.8, "mean_absolute_difference_in_changes_between_members_as_percent_of_their_mean_size": 44.3}}}]}